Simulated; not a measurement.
{"formula": "Hf2RuRh", "space_group": "Pmma", "property": "plasma frequency and Fermi velocity", "method": {"name": "r²SCAN", "program": "The DFT code and BoltzTraP2 26.3.1", "known_error": "In our tests on 28 metals, its plasma frequencies missed the measured ones by 13% in the median and were mostly too high, most of all in the magnets Fe and FeSn, at 1.7 and 2.6 times the measured."}, "notes": ["BoltzTraP2 interpolated the bands from 632 irreducible k-points. The sums over the Fermi surface are at 300 K, without spin–orbit coupling. The plasma frequency is Drude's, unscreened. All electrons are taken to have one mean free path λ, which isn't calculated. Correlations that make electrons heavier are left out."], "values": {"plasma_frequency_eV": 5.05, "rms_fermi_velocity_1e5_m_per_s": 4.87, "resistivity_times_mean_free_path_1e-16_ohm_m2": 10.3, "lowest_plasma_frequency_eV": 4.74, "highest_plasma_frequency_eV": 5.37, "resistivity_times_mean_free_path_along_best_axis_1e-16_ohm_m2": 9.14, "resistivity_times_mean_free_path_along_worst_axis_1e-16_ohm_m2": 11.3}, "structure": {"cell": {"a": 4.583, "b": 3.243, "c": 9.154}, "sites": [["Hf", "2e", 0.25, 0, 0.1231], ["Hf", "2e", 0.25, 0, 0.6265], ["Ru", "2f", 0.25, 0.5, 0.8741], ["Rh", "2f", 0.25, 0.5, 0.3738]], "relaxed_in": "r²SCAN", "starting_structure": "a calculated one from the Alexandria database"}, "ground_state": {"method": "r²SCAN", "program": "dft", "energy_above_hull_meV_per_atom": 45, "magnetic_order": "none"}, "notes_on_the_results": {"notes": ["The plasma frequency is 5.37 eV along a, 5.02 along b and 4.74 along c, with a root mean square of 5.05. On their own k-mesh, these sums have 0.70 states per eV and atom at the Fermi level.", "The resistivity times λ is 9.14 × 10⁻¹⁶ Ω m² along a, 10.6 along b and 11.3 along c, with a harmonic mean of 10.3."]}, "run_times": {"this_property": ["r²SCAN single point with band energies (8 atoms, 324 k-points, bands at 108 k-points): 49 s on 4 vCPUs (Intel Xeon).", "r²SCAN single point with band energies, 4 runs (8 atoms, 324 k-points): from 12 s (bands at 249 k-points) to 26 s (bands at 320 k-points) on 16 vCPUs (Intel Xeon), summing to 77 s.", "BoltzTraP2, band interpolation and Boltzmann transport, 3 runs (8 atoms, 9 bands): from 6 s (108 irreducible k-points) to 7 s (632 irreducible k-points) on 4 vCPUs (AMD EPYC), summing to 20 s.", "Together these used 25 vCPU-minutes."]}}